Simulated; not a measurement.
{"formula": "YTa2Ru2", "space_group": "I4/mmm", "property": "relaxed structure and formation energy", "method": {"name": "r²SCAN", "program": "dft", "known_error": "On alloys and other crystals with few anions or none in our tests, it missed measured formation enthalpies by 0.05 eV per atom and volumes by 1.5% on average. Its competing phases and elements may have used any of our builds. Put on one zero, their energies agreed within 0.13 meV per atom in nine of ten, but about one magnetic run in fifty ended in another state."}, "notes": ["A learned potential took the relaxation's first steps, and DFT finished it. No distortion of lower symmetry was looked for, except any that an order of spins or orbitals brings, so the crystal may be unstable against one.", "The values with spin–orbit coupling rest on a further run, with no atom moved. All the others leave it out.", "The hull is built from a list of measured and predicted phases of these elements, in the same method. Most of those were relaxed by a learned potential and then loosely by DFT, which in a few left the potential's cell as it was.", "In our tests the cohesive energies of 22 transition metals missed by 0.4 eV per atom on average, and a compound carries its elements' errors in proportion.", "The states at the Fermi level are averaged over about 0.1 eV.", "The formation energy is relative to hcp Y (ferromagnetic in r²SCAN, unlike the real metal; the moments lower that metal by about 40 meV per Y atom), bcc Ta and hcp Ru.", "Our list of phases has no other structure of this formula, so none was compared."], "structure": {"cell": {"a": 4.336, "c": 10.641}, "sites": [["Y", "2a", 0, 0, 0], ["Ta", "4d", 0, 0.5, 0.25], ["Ru", "4e", 0, 0, 0.3803]], "relaxed_in": "r²SCAN", "before_relaxation": {"source": "a calculated one from the Open Quantum Materials Database", "space_group": "I4/mmm", "cell": {"a": 4.346, "c": 10.711}, "sites": [["Y", "2a", 0, 0, 0], ["Ta", "4d", 0, 0.5, 0.25], ["Ru", "4e", 0, 0, 0.3804]]}}, "values": {"formation_energy_eV_per_atom": -0.32, "energy_above_hull_meV_per_atom": 79, "cohesive_energy_eV_per_atom": 6.85, "band_gap_eV": 0.0, "states_at_fermi_level_per_eV_per_atom": 0.62, "unenhanced_sommerfeld_coefficient_mJ_per_K2_per_mol_of_atoms": 1.46, "density_g_per_cm3": 10.84, "volume_Å3_per_atom": 20.0, "magnetic_order": "none", "formation_energy_with_spin_orbit_eV_per_atom": -0.327, "band_gap_with_spin_orbit_eV": 0.0, "states_at_fermi_level_with_spin_orbit_per_eV_per_atom": 0.62, "dimensions_of_bonding": 3, "is_polar": false, "nearest_neighbours_Å": {"Ru–Ru": 2.55, "Ta–Ru": 2.57, "Y–Ru": 3.32}, "neighbours": {"Y": "8 Ru at 3.32 Å and 8 Ta at 3.43 Å", "Ta": "4 Ru at 2.57 Å, 4 Ta at 3.07 Å and 4 Y at 3.43 Å [distorted cuboctahedron]", "Ru": "1 Ru at 2.55 Å, 4 Ta at 2.57 Å and 4 Y at 3.32 Å"}, "lowest_mixture_of_other_formulas": [{"formula": "YTaRu2", "space_group": "P4/mmm", "share_of_atoms": 0.59, "formation_energy_eV_per_atom": -0.458, "structure_is_from": "OQMD"}, {"formula": "Ta3Ru", "space_group": "P4/mmm", "share_of_atoms": 0.337, "formation_energy_eV_per_atom": -0.313, "structure_is_from": "Alexandria"}, {"formula": "Y5Ru2", "space_group": "C2/c", "share_of_atoms": 0.074, "formation_energy_eV_per_atom": -0.323, "structure_is_from": "the Materials Project"}], "energy_above_that_mixture_meV_per_atom": 79}, "notes_on_the_results": {"notes": ["No lower state came from starting with parallel or opposed spins."]}, "run_times": {"relaxation_and_ground_state": ["The learned potential PET-MAD, first guess at the structure, which DFT may not use (5 atoms): 10 s on 4 vCPUs (AMD EPYC).", "r²SCAN single point, 10 runs: from 7 s (5 atoms, 100 k-points, spin-polarised) to 33 s (10 atoms, 200 k-points, spin-polarised, light settings) on 4 vCPUs (Intel Xeon), summing to 2.4 min.", "r²SCAN single point (10 atoms, 256 k-points, spin-polarised, light settings): 18 s on 16 vCPUs (Intel Xeon).", "r²SCAN relaxation, 2 runs (5 atoms): 12 s (400 k-points, 5 steps) and 21 s (864 k-points, 4 steps) on 4 vCPUs (Intel Xeon).", "r²SCAN single point with band energies (5 atoms, 512 k-points, bands at 199 k-points): 20 s on 4 vCPUs (Intel Xeon).", "r²SCAN single point with density of states (5 atoms, 243 k-points, 1,944-point k-mesh for the density of states): 10 s on 4 vCPUs (Intel Xeon).", "r²SCAN+SOC single point with density of states (5 atoms, 243 k-points, 1,944-point k-mesh for the density of states): 14 s on 16 vCPUs (Intel Xeon).", "Together these used 23 vCPU-minutes."]}}